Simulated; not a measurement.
{"title": "Sb in place of As, by its depth in InAs(001)-β2(2×4)", "sort": "surface segregation", "process": "epitaxy on InAs from the vapour, or its doping, pretreatment or contamination", "equation": "Sb (deep) + As (shallow) → Sb (shallow) + As (deep)", "surface": "InAs(001)-β2(2×4): two As dimers on top and one in a trench. It is clean.", "series": [{"series": "surface segregation, as the crystal changes (dopant: Sb; its sublattice: anion sites; face: (001)-β2(2×4); cover: none)", "what_changes": "the crystal", "here": "InAs"}, {"series": "surface segregation, as the face changes (dopant: Sb; its sublattice: anion sites; crystal: InAs; cover: none)", "what_changes": "the face", "here": "(001)-β2(2×4)"}, {"series": "surface segregation, as the dopant changes (its sublattice: anion sites; crystal: InAs; face: (001)-β2(2×4); cover: none)", "what_changes": "the dopant", "here": "Sb"}], "method": {"slab": "The slab has 11 atomic layers, and was built at the bulk's r²SCAN+rVV10 lattice constants. Its lowest two layers are held, as is the underside's ending of H on three dangling bonds in four. The top's reconstruction and cover were chosen, and weren't tested against others. The dopant was relaxed from the lattice's sites. No other form, such as an interstitial, was searched for. For this record DFT relaxed all but the 56 held atoms of the slab's 188 (In₇₆SbAs₈₇H₂₄), in a periodic cell of 17.20 by 17.20 Å at 90° (2.96 nm²) that is 27.5 Å high.", "dft": "Plane-wave PAW DFT in our DFT code, with a cutoff of 510 eV (around which the plane waves fade out), the single k-point (0.25, 0.25), Gaussian smearing of 0.02 eV and a dipole correction. Structures were converged on r²SCAN+rVV10's own forces, to 0.03 eV/Å unless a doubt says otherwise, by our optimiser, in which a learned potential only chooses the next point. Each energy is then a single point with a search for lower electronic states, magnetic ones included. The values in HSE06-D3(BJ), rev-vdW-DF2 and RPBE are such single points on r²SCAN+rVV10's structures, and not those methods' own minima or saddles. RPBE has no dispersion term, so can put a state that dispersion binds, as it does a large adsorbed molecule, far too high.", "search": "Each slab was relaxed by DFT from the built lattice, with no search for rebuilt forms, so a lower form may exist."}, "known_errors": ["This sort of step missed our check against measurements. Against 6 measured segregation enthalpies on Si(001) and Ge(001), r²SCAN+rVV10 was off by 0.29 eV on average (53% of their mean size), and too low in 4. On the same structures the error was 0.30 eV (53%) in HSE06-D3(BJ), 0.26 eV (47%) in rev-vdW-DF2, 0.28 eV (51%) in RPBE. Of 9 differences over 0.3 eV between those cases, r²SCAN+rVV10 had the right sign in 8, and was off by 0.39 eV (72%) on average. The references are all one laboratory's, from growth that may not have reached equilibrium, and no compound was checked.", "On our structures, mostly of non-metals, VASP's single points repeated 133 of r²SCAN+rVV10's barriers to 0.008 eV on average (1% of their mean size), and 159 reaction energies to 0.012 eV (1%). A finer k-mesh moved such values by under 0.01 eV on average (under 1%), and by 0.17 eV at most.", "Segregation energies can depend more on the k-mesh than that average, where the dopant gives a carrier. A dopant can also give its carrier to the surface's own states, and its energy then needn't have levelled off by the deep reference's layer.", "Energies are electronic ones, extrapolated to no smearing, with no zero-point, thermal or entropy terms and no spin–orbit coupling. They hold for this slab and coverage, and the slab's size wasn't varied for this case."], "values": [{"quantity": "segregation energy to the top atomic layer", "definition": "The neutral slab's energy with the Sb atom there, less that with it in the seventh atomic layer, so it's negative where the shallower site is favoured. There is one Sb atom to 296 Å² of the face, so neither state is the dilute bulk's. Where a layer has several such sites, the lowest counts.", "eV": {"r²SCAN+rVV10": -0.39, "HSE06-D3(BJ)": -0.32, "rev-vdW-DF2": -0.35, "RPBE": -0.4}, "agreement": "The slab's 3 methods with dispersion agree on the sign, and span 0.07 eV, or 18% of r²SCAN+rVV10's value. RPBE, without dispersion, has the same sign as r²SCAN+rVV10."}, {"quantity": "segregation energy to the third atomic layer (a fourfold site)", "definition": "As for the value before, at this site.", "eV": {"r²SCAN+rVV10": -0.29, "HSE06-D3(BJ)": -0.28, "rev-vdW-DF2": -0.24, "RPBE": -0.26}, "agreement": "The slab's 3 methods with dispersion agree on the sign, and span 0.05 eV, or 17% of r²SCAN+rVV10's value. RPBE, without dispersion, has the same sign as r²SCAN+rVV10."}, {"quantity": "segregation energy to the third atomic layer (a threefold site next to one anion)", "definition": "As for the value before, at this site.", "eV": {"r²SCAN+rVV10": -0.44, "HSE06-D3(BJ)": -0.41, "rev-vdW-DF2": -0.38, "RPBE": -0.38}, "agreement": "The slab's 3 methods with dispersion agree on the sign, and span 0.06 eV, or 14% of r²SCAN+rVV10's value. RPBE, without dispersion, has the same sign as r²SCAN+rVV10."}, {"quantity": "segregation energy to the fifth atomic layer", "definition": "As for the value before, at this site.", "eV": {"r²SCAN+rVV10": -0.13, "HSE06-D3(BJ)": -0.13, "rev-vdW-DF2": -0.11, "RPBE": -0.11}, "agreement": "The slab's 3 methods with dispersion agree on the sign, and span 0.02 eV, or 15% of r²SCAN+rVV10's value. RPBE, without dispersion, has the same sign as r²SCAN+rVV10."}], "states": {"about": "All of these are r²SCAN+rVV10's, unless a key names another method. An atom's number is its place in the cell, and a bonded neighbour is any atom within about 1.3 times the sum of the covalent radii, which at a saddle can be a mere contact. Bader's charges are left out where their basins were doubtful, and on a slab with covalent bonds between like atoms, where their signs can mislead. Löwdin's are on another scale, and are too positive by the electrons that their orbitals miss, as their mean shows. A slab's gap and edges are those of the whole thin slab at its k-points, surface states and underside included, so they aren't the material's own. Those points omit Γ, so they can overstate even the slab's gap, and serve only to compare states. The dipole is the whole cell's, and is positive where its positive end is on top.", "each": [{"state": "Sb in the top atomic layer", "formula": "In₇₆SbAs₈₇H₂₄", "forms_relaxed_by_dft": 2, "bonded_neighbours_Å": {"Sb4": "As6 2.68, In14 2.77, In13 2.90"}, "loewdin_charges_e": {"Sb4": 0.1, "mean of all atoms": 0.02}, "gap_eV": {"r²SCAN+rVV10": 1.1, "HSE06-D3(BJ)": 1.44}, "band_edges_from_the_vacuum_eV": {"r²SCAN+rVV10": {"highest_filled": -5.28, "lowest_empty": -4.19}, "HSE06-D3(BJ)": {"highest_filled": -5.46, "lowest_empty": -4.03}}, "dipole_e_Å": -0.6, "positions_Å": "Sb4 8.65 7.37 22.54; As6 8.63 10.04 22.38; In13 6.51 6.67 20.72; In14 10.26 6.57 20.43"}, {"state": "Sb in the third atomic layer (a fourfold site)", "formula": "In₇₆SbAs₈₇H₂₄", "forms_relaxed_by_dft": 4, "bonded_neighbours_Å": {"Sb26": "In43 2.83, In42 2.83, In13 2.86, In10 2.87"}, "loewdin_charges_e": {"Sb26": -0.01, "mean of all atoms": 0.02}, "gap_eV": {"r²SCAN+rVV10": 1.1, "HSE06-D3(BJ)": 1.44}, "band_edges_from_the_vacuum_eV": {"r²SCAN+rVV10": {"highest_filled": -5.3, "lowest_empty": -4.21}, "HSE06-D3(BJ)": {"highest_filled": -5.49, "lowest_empty": -4.05}}, "dipole_e_Å": -0.64, "positions_Å": "In10 6.54 1.76 20.86; In13 6.54 6.82 20.84; Sb26 6.54 4.29 19.50; In42 4.35 4.29 17.70; In43 8.73 4.29 17.71"}, {"state": "Sb in the third atomic layer (a threefold site next to one anion)", "formula": "In₇₆SbAs₈₇H₂₄", "forms_relaxed_by_dft": 2, "bonded_neighbours_Å": {"Sb28": "As24 2.69, In41 2.84, In44 2.84"}, "loewdin_charges_e": {"Sb28": 0.04, "mean of all atoms": 0.02}, "gap_eV": {"r²SCAN+rVV10": 1.1, "HSE06-D3(BJ)": 1.44}, "band_edges_from_the_vacuum_eV": {"r²SCAN+rVV10": {"highest_filled": -5.3, "lowest_empty": -4.2}, "HSE06-D3(BJ)": {"highest_filled": -5.48, "lowest_empty": -4.04}}, "dipole_e_Å": -0.63, "positions_Å": "As24 15.15 0.65 19.35; Sb28 15.14 3.33 19.59; In41 17.16 4.18 17.78; In44 13.13 4.18 17.77"}, {"state": "Sb in the fifth atomic layer", "formula": "In₇₆SbAs₈₇H₂₄", "forms_relaxed_by_dft": 4, "bonded_neighbours_Å": {"Sb60": "In76 2.79, In48 2.81, In75 2.82, In44 2.83"}, "loewdin_charges_e": {"Sb60": 0.01, "mean of all atoms": 0.02}, "gap_eV": {"r²SCAN+rVV10": 1.1, "HSE06-D3(BJ)": 1.43}, "band_edges_from_the_vacuum_eV": {"r²SCAN+rVV10": {"highest_filled": -5.3, "lowest_empty": -4.21}, "HSE06-D3(BJ)": {"highest_filled": -5.48, "lowest_empty": -4.05}}, "dipole_e_Å": -0.64, "positions_Å": "In44 13.18 4.03 17.89; In48 13.30 8.87 17.70; Sb60 13.06 6.41 16.37; In75 10.83 6.43 14.65; In76 15.23 6.38 14.61"}, {"state": "Sb in the seventh atomic layer", "formula": "In₇₆SbAs₈₇H₂₄", "forms_relaxed_by_dft": 5, "bonded_neighbours_Å": {"Sb95": "In79 2.77, In112 2.78, In111 2.79, In75 2.80"}, "loewdin_charges_e": {"Sb95": 0.0, "mean of all atoms": 0.02}, "gap_eV": {"r²SCAN+rVV10": 1.09, "HSE06-D3(BJ)": 1.43}, "band_edges_from_the_vacuum_eV": {"r²SCAN+rVV10": {"highest_filled": -5.3, "lowest_empty": -4.21}, "HSE06-D3(BJ)": {"highest_filled": -5.49, "lowest_empty": -4.05}}, "dipole_e_Å": -0.64, "positions_Å": "In75 10.94 6.32 14.82; In79 10.79 10.89 14.62; Sb95 10.82 8.55 13.13; In111 8.57 8.58 11.48; In112 13.14 8.60 11.58"}]}, "run_times": ["r²SCAN+rVV10 relaxation in our DFT code, with the learned potential PET-MAD choosing the steps, 17 runs (188 atoms): 456 to 1,845 s each on 16 vCPUs (AMD EPYC, Intel Xeon).", "a run of our DFT code that needed more memory, 17 runs (188 atoms): 312 to 1,729 s each on 16 vCPUs (AMD EPYC, Intel Xeon, Intel Xeon 6975P-C).", "r²SCAN+rVV10 single point in our DFT code, with a search for lower electronic states, 17 runs (188 atoms): 212 to 1,183 s each on 32 vCPUs (AMD EPYC, Intel Xeon).", "rev-vdW-DF2 single point in our DFT code, with a search for lower electronic states, 5 runs (188 atoms): 488 to 834 s each on 16 vCPUs (AMD EPYC, AMD EPYC 9755, Intel Xeon 6975P-C).", "RPBE single point in our DFT code, with a search for lower electronic states, 5 runs (188 atoms): 508 to 1,312 s each on 16 vCPUs (AMD EPYC, AMD EPYC 9755, Intel Xeon).", "HSE06-D3(BJ) single point in our DFT code, with a search for lower electronic states, 5 runs (188 atoms): 62 to 69 s each on one H100."]}